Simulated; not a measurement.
{"material": "amorphous Ga₀.₈Si₀.₂O₁.₆ on 4H-SiC", "family": "amorphous insulators on GaN and silicon carbide", "design": {"channel": "4H-SiC", "host": "Ga", "guest": "Si", "share": 0.2, "nitrogen": 0}, "what": "one periodic stack of amorphous Ga₀.₈Si₀.₂O₁.₆ and 4H-SiC(0001), with two interfaces", "formula": "Ga36C120H24O84Si129", "method": "Quenched from the melt with the learned potential PET-MAD, and partly relaxed in r²SCAN with the channel's inner planes held. The barriers use this stack's line-up, HSE06 edges for the channel, and dielectric-dependent PBE0 edges for the vibrating glass. The channel is two mirrored halves, whose backs are capped with hydrogen and face each other across a gap.", "check_against_measurements": {"summary": "Barriers for holes were compared with 18 photoemission values from three groups, mostly of simple oxides on GaN. A change of insulator within one group's values was 0.63 eV off, against 1.03 eV for predicting no change, but among the metal oxides alone it was hardly better than predicting no change. Barriers for electrons failed the same check (1.6 eV off, no better than no change), and oxynitrides, the interface's own dipole and the other properties are unchecked.", "properties": {"barrier for holes": {"bar": "missed, with an error in a change of 0.63 eV, where 0.5 was allowed and predicting no change gives 1.03", "least_change_taken_as_resolved": "0.65 eV"}}, "failed": {"barrier for electrons": "an error in a change of 1.63 eV, against a bar of 0.50 and 1.60 for predicting no change"}}, "known_limit": "Against 12 measured cases on GaN and SiC, ten of this method's conduction edges were within about 0.8 eV, as often high as low. MgO's was about 3 eV too low, and that of an oxide of Al and Ti 1.5 eV too high. So a change in the barrier for electrons between insulators was no better than predicting none.", "caveats": ["By our own rule, a cell is partly crystallised if its cations' strongest Bragg peak is over half a perfect crystal's. Glassy ones have 0.15 to 0.4 of it, and some lie between.", "The hybrid's gaps of these glasses can miss those of real films by about 2 eV either way. Silica's is 9.9 eV against a measured 8.9 (Afanas'ev and Stesmans, 2000), and MgO's barriers on GaN are 2.3 eV for holes and 0.1 for electrons, against a measured 1.2 and 2.8 (Supardan and colleagues, 2019)."], "quench_ps": 14.1, "partly_crystallised": false, "strongest_bragg_peak_of_the_cations": 0.228, "barriers_ev": {"electrons": -0.736, "holes": 3.24}, "r2scan_gap_at_one_k_point_ev": 1.139, "largest_force_left_ev_angstrom": 0.072, "structure_from_learned_potential": {"lattice_angstrom": [[9.228, 5.328, 0.0], [-9.228, 5.328, 0.0], [0.0, 0.0, 46.24]], "sites_fractional": [["Si", 0.0001, 0.5021, 0.5917], ["Si", 0.1709, 0.8342, 0.594], ["Si", 0.0009, 0.0044, 0.5939], ["Si", 0.1701, 0.3344, 0.5919], ["Si", 0.333, 0.6667, 0.5928], ["Si", 0.3324, 0.1641, 0.5922], ["Si", 0.5009, 0.5071, 0.5936], ["Si", 0.6714, 0.8333, 0.5943], ["Si", 0.5018, 0.0027, 0.594], ["Si", 0.6725, 0.3357, 0.5914], ["Si", 0.832, 0.6595, 0.5942], ["Si", 0.8319, 0.1642, 0.5924], ["C", 0.168, 0.6684, 0.5789], ["C", 0.3349, 0.9993, 0.5791], ["C", 0.1675, 0.1669, 0.5788], ["C", 0.3332, 0.5015, 0.5783], ["C", 0.5024, 0.8345, 0.5807], ["C", 0.5012, 0.3353, 0.5806], ["C", 0.6702, 0.6677, 0.5795], ["C", 0.8351, 0.0003, 0.5789], ["C", 0.6669, 0.1661, 0.5787], ["C", 0.8352, 0.5, 0.5773], ["C", 0.0011, 0.834, 0.5818], ["C", 0.0007, 0.3331, 0.5798], ["Si", 0.1669, 0.6672, 0.5383], ["Si", 0.3336, 0.9994, 0.5384], ["Si", 0.1664, 0.1664, 0.5382], ["Si", 0.3334, 0.5005, 0.5381], ["Si", 0.5006, 0.8337, 0.5391], ["Si", 0.5001, 0.334, 0.5389], ["Si", 0.6675, 0.6671, 0.5388], ["Si", 0.8336, 0.9997, 0.5384], ["Si", 0.6663, 0.1661, 0.5382], ["Si", 0.8335, 0.5003, 0.5376], ["Si", 0.9999, 0.8333, 0.5395], ["Si", 0.9999, 0.3332, 0.5385], ["C", 0.1667, 0.5, 0.5247], ["C", 0.3333, 0.8333, 0.5247], ["C", 0.1667, 1.0, 0.5247], ["C", 0.3333, 0.3333, 0.5247], ["C", 0.5, 0.6667, 0.5247], ["C", 0.5, 0.1667, 0.5247], ["C", 0.6667, 0.5, 0.5247], ["C", 0.8333, 0.8333, 0.5247], ["C", 0.6667, 1.0, 0.5247], ["C", 0.8333, 0.3333, 0.5247], ["C", 0.0, 0.6667, 0.5247], ["C", 0.0, 0.1667, 0.5247], ["Si", 0.1667, 0.5, 0.4837], ["Si", 0.3333, 0.8333, 0.4837], ["Si", 0.1667, 1.0, 0.4837], ["Si", 0.3333, 0.3333, 0.4837], ["Si", 0.5, 0.6667, 0.4837], ["Si", 0.5, 0.1667, 0.4837], ["Si", 0.6667, 0.5, 0.4837], ["Si", 0.8333, 0.8333, 0.4837], ["Si", 0.6667, 1.0, 0.4837], ["Si", 0.8333, 0.3333, 0.4837], ["Si", 0.0, 0.6667, 0.4837], ["Si", 0.0, 0.1667, 0.4837], ["C", 0.1667, 0.6667, 0.4701], ["C", 0.3333, 0.0, 0.4701], ["C", 0.1667, 0.1667, 0.4701], ["C", 0.3333, 0.5, 0.4701], ["C", 0.5, 0.8333, 0.4701], ["C", 0.5, 0.3333, 0.4701], ["C", 0.6667, 0.6667, 0.4701], ["C", 0.8333, 0.0, 0.4701], ["C", 0.6667, 0.1667, 0.4701], ["C", 0.8333, 0.5, 0.4701], ["C", 0.0, 0.8333, 0.4701], ["C", 0.0, 0.3333, 0.4701], ["Si", 0.1667, 0.6667, 0.4293], ["Si", 0.3333, 0.0, 0.4293], ["Si", 0.1667, 0.1667, 0.4293], ["Si", 0.3333, 0.5, 0.4293], ["Si", 0.5, 0.8333, 0.4293], ["Si", 0.5, 0.3333, 0.4293], ["Si", 0.6667, 0.6667, 0.4293], ["Si", 0.8333, 0.0, 0.4293], ["Si", 0.6667, 0.1667, 0.4293], ["Si", 0.8333, 0.5, 0.4293], ["Si", 0.0, 0.8333, 0.4293], ["Si", 0.0, 0.3333, 0.4293], ["C", 1.0, 0.5, 0.4158], ["C", 0.1667, 0.8333, 0.4158], ["C", 0.0, 0.0, 0.4158], ["C", 0.1667, 0.3333, 0.4158], ["C", 0.3333, 0.6667, 0.4158], ["C", 0.3333, 0.1667, 0.4158], ["C", 0.5, 0.5, 0.4158], ["C", 0.6667, 0.8333, 0.4158], ["C", 0.5, 1.0, 0.4158], ["C", 0.6667, 0.3333, 0.4158], ["C", 0.8333, 0.6667, 0.4158], ["C", 0.8333, 0.1667, 0.4158], ["Si", 1.0, 0.5, 0.3748], ["Si", 0.1667, 0.8333, 0.3748], ["Si", 0.0, 0.0, 0.3748], ["Si", 0.1667, 0.3333, 0.3748], ["Si", 0.3333, 0.6667, 0.3748], ["Si", 0.3333, 0.1667, 0.3748], ["Si", 0.5, 0.5, 0.3748], ["Si", 0.6667, 0.8333, 0.3748], ["Si", 0.5, 1.0, 0.3748], ["Si", 0.6667, 0.3333, 0.3748], ["Si", 0.8333, 0.6667, 0.3748], ["Si", 0.8333, 0.1667, 0.3748], ["C", 0.1667, 0.6667, 0.3612], ["C", 0.3333, 0.0, 0.3612], ["C", 0.1667, 0.1667, 0.3612], ["C", 0.3333, 0.5, 0.3612], ["C", 0.5, 0.8333, 0.3612], ["C", 0.5, 0.3333, 0.3612], ["C", 0.6667, 0.6667, 0.3612], ["C", 0.8333, 0.0, 0.3612], ["C", 0.6667, 0.1667, 0.3612], ["C", 0.8333, 0.5, 0.3612], ["C", 0.0, 0.8333, 0.3612], ["C", 0.0, 0.3333, 0.3612], ["H", 0.1667, 0.6667, 0.3381], ["H", 0.3333, 0.0, 0.3381], ["H", 0.1667, 0.1667, 0.3381], ["H", 0.3333, 0.5, 0.3381], ["H", 0.5, 0.8333, 0.3381], ["H", 0.5, 0.3333, 0.3381], ["H", 0.6667, 0.6667, 0.3381], ["H", 0.8333, 0.0, 0.3381], ["H", 0.6667, 0.1667, 0.3381], ["H", 0.8333, 0.5, 0.3381], ["H", 0.0, 0.8333, 0.3381], ["H", 0.0, 0.3333, 0.3381], ["Si", 0.004, 0.5015, 0.9971], ["Si", 0.1652, 0.8359, 0.0003], ["Si", 0.9944, 0.0039, 0.0003], ["Si", 0.165, 0.3333, 0.9999], ["Si", 0.3334, 0.6708, 0.9999], ["Si", 0.3304, 0.1704, 0.0004], ["Si", 0.4957, 0.5033, 0.9985], ["Si", 0.6649, 0.8369, 0.0016], ["Si", 0.4994, 0.0058, 1.0], ["Si", 0.6693, 0.3363, 0.9992], ["Si", 0.8351, 0.6732, 0.9982], ["Si", 0.8313, 0.166, 0.0026], ["C", 0.1659, 0.6685, 0.0131], ["C", 0.3335, 0.0041, 0.0136], ["C", 0.1642, 0.1671, 0.0139], ["C", 0.3316, 0.5023, 0.0136], ["C", 0.4991, 0.8384, 0.0136], ["C", 0.5001, 0.3377, 0.0123], ["C", 0.6648, 0.6677, 0.0125], ["C", 0.8304, 0.0002, 0.0157], ["C", 0.6652, 0.1689, 0.0143], ["C", 0.8366, 0.5053, 0.0116], ["C", 0.9987, 0.8375, 0.0132], ["C", 0.9991, 0.3347, 0.0133], ["Si", 0.166, 0.6663, 0.0539], ["Si", 0.3335, 0.0007, 0.0544], ["Si", 0.1661, 0.1665, 0.0545], ["Si", 0.3331, 0.5003, 0.0542], ["Si", 0.4996, 0.8345, 0.0545], ["Si", 0.5002, 0.3345, 0.0538], ["Si", 0.6662, 0.6662, 0.0539], ["Si", 0.833, 0.9999, 0.0555], ["Si", 0.6661, 0.1669, 0.0547], ["Si", 0.8345, 0.5014, 0.0533], ["Si", 0.9994, 0.8338, 0.0541], ["Si", 0.0003, 0.3343, 0.0542], ["C", 0.1667, 0.5, 0.0679], ["C", 0.3333, 0.8333, 0.0679], ["C", 0.1667, 1.0, 0.0679], ["C", 0.3333, 0.3333, 0.0679], ["C", 0.5, 0.6667, 0.0679], ["C", 0.5, 0.1667, 0.0679], ["C", 0.6667, 0.5, 0.0679], ["C", 0.8333, 0.8333, 0.0679], ["C", 0.6667, 1.0, 0.0679], ["C", 0.8333, 0.3333, 0.0679], ["C", 0.0, 0.6667, 0.0679], ["C", 0.0, 0.1667, 0.0679], ["Si", 0.1667, 0.5, 0.1089], ["Si", 0.3333, 0.8333, 0.1089], ["Si", 0.1667, 1.0, 0.1089], ["Si", 0.3333, 0.3333, 0.1089], ["Si", 0.5, 0.6667, 0.1089], ["Si", 0.5, 0.1667, 0.1089], ["Si", 0.6667, 0.5, 0.1089], ["Si", 0.8333, 0.8333, 0.1089], ["Si", 0.6667, 1.0, 0.1089], ["Si", 0.8333, 0.3333, 0.1089], ["Si", 0.0, 0.6667, 0.1089], ["Si", 0.0, 0.1667, 0.1089], ["C", 0.1667, 0.6667, 0.1225], ["C", 0.3333, 0.0, 0.1225], ["C", 0.1667, 0.1667, 0.1225], ["C", 0.3333, 0.5, 0.1225], ["C", 0.5, 0.8333, 0.1225], ["C", 0.5, 0.3333, 0.1225], ["C", 0.6667, 0.6667, 0.1225], ["C", 0.8333, 0.0, 0.1225], ["C", 0.6667, 0.1667, 0.1225], ["C", 0.8333, 0.5, 0.1225], ["C", 0.0, 0.8333, 0.1225], ["C", 0.0, 0.3333, 0.1225], ["Si", 0.1667, 0.6667, 0.1634], ["Si", 0.3333, 0.0, 0.1634], ["Si", 0.1667, 0.1667, 0.1634], ["Si", 0.3333, 0.5, 0.1634], ["Si", 0.5, 0.8333, 0.1634], ["Si", 0.5, 0.3333, 0.1634], ["Si", 0.6667, 0.6667, 0.1634], ["Si", 0.8333, 0.0, 0.1634], ["Si", 0.6667, 0.1667, 0.1634], ["Si", 0.8333, 0.5, 0.1634], ["Si", 0.0, 0.8333, 0.1634], ["Si", 0.0, 0.3333, 0.1634], ["C", 1.0, 0.5, 0.1769], ["C", 0.1667, 0.8333, 0.1769], ["C", 0.0, 0.0, 0.1769], ["C", 0.1667, 0.3333, 0.1769], ["C", 0.3333, 0.6667, 0.1769], ["C", 0.3333, 0.1667, 0.1769], ["C", 0.5, 0.5, 0.1769], ["C", 0.6667, 0.8333, 0.1769], ["C", 0.5, 1.0, 0.1769], ["C", 0.6667, 0.3333, 0.1769], ["C", 0.8333, 0.6667, 0.1769], ["C", 0.8333, 0.1667, 0.1769], ["Si", 1.0, 0.5, 0.2178], ["Si", 0.1667, 0.8333, 0.2178], ["Si", 0.0, 0.0, 0.2178], ["Si", 0.1667, 0.3333, 0.2178], ["Si", 0.3333, 0.6667, 0.2178], ["Si", 0.3333, 0.1667, 0.2178], ["Si", 0.5, 0.5, 0.2178], ["Si", 0.6667, 0.8333, 0.2178], ["Si", 0.5, 1.0, 0.2178], ["Si", 0.6667, 0.3333, 0.2178], ["Si", 0.8333, 0.6667, 0.2178], ["Si", 0.8333, 0.1667, 0.2178], ["C", 0.1667, 0.6667, 0.2314], ["C", 0.3333, 0.0, 0.2314], ["C", 0.1667, 0.1667, 0.2314], ["C", 0.3333, 0.5, 0.2314], ["C", 0.5, 0.8333, 0.2314], ["C", 0.5, 0.3333, 0.2314], ["C", 0.6667, 0.6667, 0.2314], ["C", 0.8333, 0.0, 0.2314], ["C", 0.6667, 0.1667, 0.2314], ["C", 0.8333, 0.5, 0.2314], ["C", 0.0, 0.8333, 0.2314], ["C", 0.0, 0.3333, 0.2314], ["H", 0.1667, 0.6667, 0.2546], ["H", 0.3333, 0.0, 0.2546], ["H", 0.1667, 0.1667, 0.2546], ["H", 0.3333, 0.5, 0.2546], ["H", 0.5, 0.8333, 0.2546], ["H", 0.5, 0.3333, 0.2546], ["H", 0.6667, 0.6667, 0.2546], ["H", 0.8333, 0.0, 0.2546], ["H", 0.6667, 0.1667, 0.2546], ["H", 0.8333, 0.5, 0.2546], ["H", 0.0, 0.8333, 0.2546], ["H", 0.0, 0.3333, 0.2546], ["Ga", 0.3183, 0.0049, 0.9484], ["Ga", 0.516, 0.6449, 0.8735], ["O", 0.3521, 0.4158, 0.8132], ["O", 0.7114, 0.0457, 0.677], ["O", 0.1104, 0.1727, 0.9063], ["O", 0.9359, 0.1999, 0.7805], ["O", 0.2939, 0.4925, 0.9209], ["O", 0.185, 0.0433, 0.6764], ["O", 0.4966, 0.0239, 0.9628], ["O", 0.8743, 0.5718, 0.809], ["Ga", 0.4567, 0.6515, 0.9394], ["Ga", 0.1324, 0.6681, 0.7569], ["O", 0.5059, 0.3369, 0.7149], ["Ga", 0.6798, 0.1766, 0.944], ["O", 0.0935, 0.7297, 0.7218], ["O", 0.5462, 0.3804, 0.7753], ["Ga", 0.2714, 0.7441, 0.8481], ["O", 0.3456, 0.6833, 0.965], ["O", 0.7024, 0.342, 0.6265], ["O", 0.153, 0.79, 0.8667], ["O", 0.838, 0.8557, 0.7803], ["Ga", 0.8857, 0.2894, 0.7505], ["O", 0.5384, 0.4882, 0.8673], ["O", 0.756, 0.4443, 0.8702], ["O", 0.4448, 0.5841, 0.7588], ["O", 0.2991, 0.8477, 0.6806], ["O", 0.9732, 0.4136, 0.7193], ["Ga", 0.2356, 0.0111, 0.7649], ["O", 0.6577, 0.6279, 0.815], ["O", 0.689, 0.8419, 0.629], ["O", 0.0631, 0.2111, 0.6814], ["Ga", 0.4929, 0.765, 0.7502], ["O", 0.8405, 0.3431, 0.6679], ["O", 0.5413, 0.8631, 0.7848], ["Si", 0.5044, 0.9685, 0.8029], ["O", 0.8448, 0.6966, 0.9632], ["O", 0.9533, 0.8306, 0.8295], ["Ga", 0.0735, 0.0276, 0.8289], ["O", 0.86, 0.9338, 0.6897], ["O", 0.1925, 0.8343, 0.6298], ["O", 0.0979, 0.2908, 0.8462], ["O", 0.3092, 0.1407, 0.6272], ["Ga", 0.0279, 0.2493, 0.8833], ["O", 0.8262, 0.8727, 0.9218], ["O", 0.1185, 0.8115, 0.7785], ["O", 0.9704, 0.6135, 0.6712], ["O", 0.9761, 0.7451, 0.9112], ["Ga", 0.2508, 0.1382, 0.8925], ["O", 0.6051, 0.8426, 0.719], ["O", 0.9007, 0.0332, 0.8269], ["Ga", 0.5979, 0.2428, 0.7911], ["O", 0.3454, 0.6197, 0.8573], ["O", 0.5032, 0.0233, 0.6295], ["O", 0.165, 0.3227, 0.9652], ["Ga", 0.1907, 0.1888, 0.6518], ["O", 0.0214, 0.4935, 0.7747], ["O", 0.6699, 0.8486, 0.9658], ["Si", 0.8343, 0.7208, 0.9286], ["O", 0.2023, 0.7008, 0.9157], ["Ga", 0.7722, 0.8316, 0.823], ["Ga", 0.671, 0.173, 0.6524], ["Ga", 0.3335, 0.499, 0.649], ["O", 0.2057, 0.1058, 0.7973], ["O", 0.2484, 0.9735, 0.9103], ["Ga", 0.8591, 0.177, 0.8206], ["O", 0.4068, 0.2884, 0.912], ["O", 0.0786, 0.0422, 0.7421], ["O", 0.6764, 0.3235, 0.9647], ["Ga", 0.6064, 0.4089, 0.8998], ["Si", 0.7433, 0.9757, 0.7052], ["O", 0.3175, 0.7577, 0.7388], ["Ga", 0.3539, 0.2457, 0.8218], ["Si", 0.9816, 0.5036, 0.809], ["O", 0.184, 0.3343, 0.6278], ["O", 0.7438, 0.0461, 0.9229], ["O", 0.1917, 0.5205, 0.6728], ["O", 0.1488, 0.5866, 0.8225], ["O", 0.6869, 0.4634, 0.6722], ["O", 0.5041, 0.1805, 0.6703], ["Ga", 0.8279, 0.9952, 0.649], ["Ga", 0.6461, 0.4081, 0.7407], ["O", 0.8911, 0.3584, 0.827], ["O", 0.6745, 0.8202, 0.858], ["Ga", 0.6751, 0.4907, 0.8391], ["Ga", 0.8079, 0.3107, 0.8827], ["Ga", 0.3072, 0.3391, 0.9402], ["O", 0.3153, 0.6542, 0.6283], ["O", 0.8164, 0.1491, 0.6278], ["Ga", 0.3316, 0.0095, 0.6546], ["O", 0.9956, 0.5154, 0.6269], ["O", 0.2385, 0.125, 0.8526], ["Ga", 0.9225, 0.5651, 0.7085], ["O", 0.3086, 0.9979, 0.7299], ["O", 0.4171, 0.9006, 0.8322], ["Si", 0.8269, 0.4903, 0.649], ["O", 0.6872, 0.5852, 0.9175], ["O", 0.6572, 0.2527, 0.9093], ["O", 0.4938, 0.5324, 0.6276], ["O", 0.4299, 0.0538, 0.7855], ["Ga", 0.9246, 0.0379, 0.762], ["O", 0.0177, 0.4955, 0.9624], ["O", 0.5454, 0.2964, 0.8268], ["O", 0.8131, 0.1385, 0.9673], ["Ga", 0.716, 0.9354, 0.8906], ["Ga", 0.0587, 0.0504, 0.702], ["Si", 0.1386, 0.7919, 0.9013], ["Ga", 0.0138, 0.3568, 0.6823], ["Ga", 0.2335, 0.4646, 0.8336], ["O", 0.9933, 0.3858, 0.9013], ["Ga", 0.5087, 0.5248, 0.7874], ["O", 0.3757, 0.3534, 0.6692], ["O", 0.3226, 0.1686, 0.9643], ["O", 0.5414, 0.757, 0.9062], ["Si", 0.5187, 0.3395, 0.6802], ["Si", 0.2668, 0.8472, 0.7147], ["O", 0.8244, 0.6231, 0.6283], ["Ga", 0.9323, 0.7521, 0.7917], ["O", 0.8225, 0.1457, 0.87], ["O", 0.6611, 0.1154, 0.8108], ["O", 0.9626, 0.009, 0.9655], ["O", 0.8378, 0.0931, 0.7313], ["Ga", 0.1315, 0.5175, 0.9305], ["O", 0.0031, 0.0316, 0.6297], ["O", 0.7136, 0.2844, 0.7583], ["O", 0.1724, 0.8483, 0.9655], ["Ga", 0.1607, 0.6621, 0.6517], ["O", 0.4791, 0.5049, 0.9625], ["O", 0.8162, 0.5746, 0.7376], ["Si", 0.8134, 0.9824, 0.9484]]}, "structure_after_r2scan": {"lattice_angstrom": [[9.228, 5.328, 0.0], [-9.228, 5.328, 0.0], [0.0, 0.0, 46.24]], "sites_fractional": [["Si", 0.9993, 0.5003, 0.5913], ["Si", 0.1701, 0.8326, 0.5936], ["Si", 0.0005, 0.0026, 0.5935], ["Si", 0.1699, 0.3325, 0.5918], ["Si", 0.3321, 0.6648, 0.5924], ["Si", 0.3323, 0.1626, 0.5919], ["Si", 0.5005, 0.5054, 0.5935], ["Si", 0.6703, 0.8317, 0.594], ["Si", 0.5014, 0.0011, 0.5935], ["Si", 0.6719, 0.3343, 0.5912], ["Si", 0.8311, 0.658, 0.5939], ["Si", 0.8315, 0.1632, 0.5921], ["C", 0.1672, 0.6668, 0.5788], ["C", 0.3345, 0.998, 0.579], ["C", 0.1673, 0.1654, 0.5787], ["C", 0.3329, 0.4999, 0.5783], ["C", 0.5015, 0.8329, 0.5807], ["C", 0.501, 0.334, 0.5807], ["C", 0.6694, 0.6663, 0.5795], ["C", 0.8345, 0.999, 0.5788], ["C", 0.6665, 0.165, 0.5786], ["C", 0.8345, 0.4987, 0.5773], ["C", 0.0003, 0.8324, 0.5818], ["C", 0.0007, 0.3318, 0.5799], ["Si", 0.1668, 0.667, 0.5382], ["Si", 0.3335, 0.9992, 0.5383], ["Si", 0.1664, 0.1662, 0.5381], ["Si", 0.3333, 0.5001, 0.5381], ["Si", 0.5004, 0.8333, 0.539], ["Si", 0.5002, 0.3338, 0.5388], ["Si", 0.6673, 0.6667, 0.5387], ["Si", 0.8335, 0.9994, 0.5383], ["Si", 0.6663, 0.1659, 0.5381], ["Si", 0.8334, 0.5, 0.5376], ["Si", 0.9997, 0.833, 0.5393], ["Si", 0.0, 0.3329, 0.5384], ["C", 0.1667, 0.5, 0.5247], ["C", 0.3333, 0.8333, 0.5247], ["C", 0.1667, 1.0, 0.5247], ["C", 0.3333, 0.3333, 0.5247], ["C", 0.5, 0.6667, 0.5247], ["C", 0.5, 0.1667, 0.5247], ["C", 0.6667, 0.5, 0.5247], ["C", 0.8333, 0.8333, 0.5247], ["C", 0.6667, 1.0, 0.5247], ["C", 0.8333, 0.3333, 0.5247], ["C", 0.0, 0.6667, 0.5247], ["C", 0.0, 0.1667, 0.5247], ["Si", 0.1667, 0.5, 0.4837], ["Si", 0.3333, 0.8333, 0.4837], ["Si", 0.1667, 1.0, 0.4837], ["Si", 0.3333, 0.3333, 0.4837], ["Si", 0.5, 0.6667, 0.4837], ["Si", 0.5, 0.1667, 0.4837], ["Si", 0.6667, 0.5, 0.4837], ["Si", 0.8333, 0.8333, 0.4837], ["Si", 0.6667, 1.0, 0.4837], ["Si", 0.8333, 0.3333, 0.4837], ["Si", 0.0, 0.6667, 0.4837], ["Si", 0.0, 0.1667, 0.4837], ["C", 0.1667, 0.6667, 0.4701], ["C", 0.3333, 0.0, 0.4701], ["C", 0.1667, 0.1667, 0.4701], ["C", 0.3333, 0.5, 0.4701], ["C", 0.5, 0.8333, 0.4701], ["C", 0.5, 0.3333, 0.4701], ["C", 0.6667, 0.6667, 0.4701], ["C", 0.8333, 0.0, 0.4701], ["C", 0.6667, 0.1667, 0.4701], ["C", 0.8333, 0.5, 0.4701], ["C", 0.0, 0.8333, 0.4701], ["C", 0.0, 0.3333, 0.4701], ["Si", 0.1667, 0.6667, 0.4293], ["Si", 0.3333, 0.0, 0.4293], ["Si", 0.1667, 0.1667, 0.4293], ["Si", 0.3333, 0.5, 0.4293], ["Si", 0.5, 0.8333, 0.4293], ["Si", 0.5, 0.3333, 0.4293], ["Si", 0.6667, 0.6667, 0.4293], ["Si", 0.8333, 0.0, 0.4293], ["Si", 0.6667, 0.1667, 0.4293], ["Si", 0.8333, 0.5, 0.4293], ["Si", 0.0, 0.8333, 0.4293], ["Si", 0.0, 0.3333, 0.4293], ["C", 1.0, 0.5, 0.4158], ["C", 0.1667, 0.8333, 0.4158], ["C", 0.0, 0.0, 0.4158], ["C", 0.1667, 0.3333, 0.4158], ["C", 0.3333, 0.6667, 0.4158], ["C", 0.3333, 0.1667, 0.4158], ["C", 0.5, 0.5, 0.4158], ["C", 0.6667, 0.8333, 0.4158], ["C", 0.5, 1.0, 0.4158], ["C", 0.6667, 0.3333, 0.4158], ["C", 0.8333, 0.6667, 0.4158], ["C", 0.8333, 0.1667, 0.4158], ["Si", 1.0, 0.5, 0.3748], ["Si", 0.1667, 0.8333, 0.3748], ["Si", 0.0, 0.0, 0.3748], ["Si", 0.1667, 0.3333, 0.3748], ["Si", 0.3333, 0.6667, 0.3748], ["Si", 0.3333, 0.1667, 0.3748], ["Si", 0.5, 0.5, 0.3748], ["Si", 0.6667, 0.8333, 0.3748], ["Si", 0.5, 1.0, 0.3748], ["Si", 0.6667, 0.3333, 0.3748], ["Si", 0.8333, 0.6667, 0.3748], ["Si", 0.8333, 0.1667, 0.3748], ["C", 0.1667, 0.6667, 0.3612], ["C", 0.3333, 0.0, 0.3612], ["C", 0.1667, 0.1667, 0.3612], ["C", 0.3333, 0.5, 0.3612], ["C", 0.5, 0.8333, 0.3612], ["C", 0.5, 0.3333, 0.3612], ["C", 0.6667, 0.6667, 0.3612], ["C", 0.8333, 0.0, 0.3612], ["C", 0.6667, 0.1667, 0.3612], ["C", 0.8333, 0.5, 0.3612], ["C", 0.0, 0.8333, 0.3612], ["C", 0.0, 0.3333, 0.3612], ["H", 0.1667, 0.6667, 0.3381], ["H", 0.3333, 0.0, 0.3381], ["H", 0.1667, 0.1667, 0.3381], ["H", 0.3333, 0.5, 0.3381], ["H", 0.5, 0.8333, 0.3381], ["H", 0.5, 0.3333, 0.3381], ["H", 0.6667, 0.6667, 0.3381], ["H", 0.8333, 0.0, 0.3381], ["H", 0.6667, 0.1667, 0.3381], ["H", 0.8333, 0.5, 0.3381], ["H", 0.0, 0.8333, 0.3381], ["H", 0.0, 0.3333, 0.3381], ["Si", 0.0031, 0.4993, 0.9973], ["Si", 0.1645, 0.8334, 0.0003], ["Si", 0.995, 0.0022, 0.0006], ["Si", 0.1644, 0.3315, 0.0], ["Si", 0.3327, 0.6682, 0.0001], ["Si", 0.3299, 0.168, 0.0008], ["Si", 0.4957, 0.5004, 0.9992], ["Si", 0.6651, 0.8353, 0.0016], ["Si", 0.499, 0.0035, 0.0001], ["Si", 0.6686, 0.3351, 0.9994], ["Si", 0.835, 0.6698, 0.999], ["Si", 0.831, 0.1645, 0.0022], ["C", 0.1654, 0.6667, 0.013], ["C", 0.3328, 0.0018, 0.0135], ["C", 0.1641, 0.1657, 0.014], ["C", 0.3313, 0.5004, 0.0137], ["C", 0.4989, 0.8364, 0.0134], ["C", 0.4996, 0.3352, 0.0125], ["C", 0.6649, 0.6663, 0.0124], ["C", 0.8305, 0.9994, 0.0154], ["C", 0.6653, 0.1674, 0.014], ["C", 0.8359, 0.5028, 0.0119], ["C", 0.9986, 0.8358, 0.0132], ["C", 0.9984, 0.3325, 0.0132], ["Si", 0.1659, 0.666, 0.054], ["Si", 0.3334, 0.0003, 0.0545], ["Si", 0.166, 0.1662, 0.0546], ["Si", 0.3328, 0.4998, 0.0543], ["Si", 0.4997, 0.8342, 0.0545], ["Si", 0.5, 0.334, 0.054], ["Si", 0.6662, 0.666, 0.0541], ["Si", 0.8329, 0.9997, 0.0554], ["Si", 0.6661, 0.1665, 0.0547], ["Si", 0.8344, 0.5008, 0.0535], ["Si", 0.9997, 0.8336, 0.0542], ["Si", 1.0, 0.3336, 0.0542], ["C", 0.1667, 0.5, 0.0679], ["C", 0.3333, 0.8333, 0.0679], ["C", 0.1667, 1.0, 0.0679], ["C", 0.3333, 0.3333, 0.0679], ["C", 0.5, 0.6667, 0.0679], ["C", 0.5, 0.1667, 0.0679], ["C", 0.6667, 0.5, 0.0679], ["C", 0.8333, 0.8333, 0.0679], ["C", 0.6667, 1.0, 0.0679], ["C", 0.8333, 0.3333, 0.0679], ["C", 0.0, 0.6667, 0.0679], ["C", 0.0, 0.1667, 0.0679], ["Si", 0.1667, 0.5, 0.1089], ["Si", 0.3333, 0.8333, 0.1089], ["Si", 0.1667, 1.0, 0.1089], ["Si", 0.3333, 0.3333, 0.1089], ["Si", 0.5, 0.6667, 0.1089], ["Si", 0.5, 0.1667, 0.1089], ["Si", 0.6667, 0.5, 0.1089], ["Si", 0.8333, 0.8333, 0.1089], ["Si", 0.6667, 1.0, 0.1089], ["Si", 0.8333, 0.3333, 0.1089], ["Si", 0.0, 0.6667, 0.1089], ["Si", 0.0, 0.1667, 0.1089], ["C", 0.1667, 0.6667, 0.1225], ["C", 0.3333, 0.0, 0.1225], ["C", 0.1667, 0.1667, 0.1225], ["C", 0.3333, 0.5, 0.1225], ["C", 0.5, 0.8333, 0.1225], ["C", 0.5, 0.3333, 0.1225], ["C", 0.6667, 0.6667, 0.1225], ["C", 0.8333, 0.0, 0.1225], ["C", 0.6667, 0.1667, 0.1225], ["C", 0.8333, 0.5, 0.1225], ["C", 0.0, 0.8333, 0.1225], ["C", 0.0, 0.3333, 0.1225], ["Si", 0.1667, 0.6667, 0.1634], ["Si", 0.3333, 0.0, 0.1634], ["Si", 0.1667, 0.1667, 0.1634], ["Si", 0.3333, 0.5, 0.1634], ["Si", 0.5, 0.8333, 0.1634], ["Si", 0.5, 0.3333, 0.1634], ["Si", 0.6667, 0.6667, 0.1634], ["Si", 0.8333, 0.0, 0.1634], ["Si", 0.6667, 0.1667, 0.1634], ["Si", 0.8333, 0.5, 0.1634], ["Si", 0.0, 0.8333, 0.1634], ["Si", 0.0, 0.3333, 0.1634], ["C", 1.0, 0.5, 0.1769], ["C", 0.1667, 0.8333, 0.1769], ["C", 0.0, 0.0, 0.1769], ["C", 0.1667, 0.3333, 0.1769], ["C", 0.3333, 0.6667, 0.1769], ["C", 0.3333, 0.1667, 0.1769], ["C", 0.5, 0.5, 0.1769], ["C", 0.6667, 0.8333, 0.1769], ["C", 0.5, 1.0, 0.1769], ["C", 0.6667, 0.3333, 0.1769], ["C", 0.8333, 0.6667, 0.1769], ["C", 0.8333, 0.1667, 0.1769], ["Si", 1.0, 0.5, 0.2178], ["Si", 0.1667, 0.8333, 0.2178], ["Si", 0.0, 0.0, 0.2178], ["Si", 0.1667, 0.3333, 0.2178], ["Si", 0.3333, 0.6667, 0.2178], ["Si", 0.3333, 0.1667, 0.2178], ["Si", 0.5, 0.5, 0.2178], ["Si", 0.6667, 0.8333, 0.2178], ["Si", 0.5, 1.0, 0.2178], ["Si", 0.6667, 0.3333, 0.2178], ["Si", 0.8333, 0.6667, 0.2178], ["Si", 0.8333, 0.1667, 0.2178], ["C", 0.1667, 0.6667, 0.2314], ["C", 0.3333, 0.0, 0.2314], ["C", 0.1667, 0.1667, 0.2314], ["C", 0.3333, 0.5, 0.2314], ["C", 0.5, 0.8333, 0.2314], ["C", 0.5, 0.3333, 0.2314], ["C", 0.6667, 0.6667, 0.2314], ["C", 0.8333, 0.0, 0.2314], ["C", 0.6667, 0.1667, 0.2314], ["C", 0.8333, 0.5, 0.2314], ["C", 0.0, 0.8333, 0.2314], ["C", 0.0, 0.3333, 0.2314], ["H", 0.1667, 0.6667, 0.2546], ["H", 0.3333, 0.0, 0.2546], ["H", 0.1667, 0.1667, 0.2546], ["H", 0.3333, 0.5, 0.2546], ["H", 0.5, 0.8333, 0.2546], ["H", 0.5, 0.3333, 0.2546], ["H", 0.6667, 0.6667, 0.2546], ["H", 0.8333, 0.0, 0.2546], ["H", 0.6667, 0.1667, 0.2546], ["H", 0.8333, 0.5, 0.2546], ["H", 0.0, 0.8333, 0.2546], ["H", 0.0, 0.3333, 0.2546], ["Ga", 0.3179, 0.0013, 0.9485], ["Ga", 0.5107, 0.6246, 0.874], ["O", 0.3601, 0.4073, 0.8124], ["O", 0.7177, 0.0443, 0.6771], ["O", 0.1036, 0.154, 0.9039], ["O", 0.9382, 0.1867, 0.7813], ["O", 0.2933, 0.4785, 0.921], ["O", 0.1862, 0.0364, 0.676], ["O", 0.4969, 0.0221, 0.9625], ["O", 0.8859, 0.5705, 0.8072], ["Ga", 0.4507, 0.6361, 0.9406], ["Ga", 0.1327, 0.6581, 0.7552], ["O", 0.5077, 0.328, 0.7152], ["Ga", 0.6791, 0.1772, 0.9451], ["O", 0.0936, 0.7202, 0.7206], ["O", 0.5548, 0.3702, 0.7759], ["Ga", 0.269, 0.7297, 0.8481], ["O", 0.3432, 0.6757, 0.9651], ["O", 0.704, 0.3395, 0.6264], ["O", 0.1522, 0.7743, 0.8675], ["O", 0.8458, 0.848, 0.7813], ["Ga", 0.8911, 0.2768, 0.7505], ["O", 0.5331, 0.4685, 0.8681], ["O", 0.7605, 0.4402, 0.8708], ["O", 0.4692, 0.5796, 0.757], ["O", 0.3006, 0.8396, 0.6795], ["O", 0.9751, 0.4013, 0.7191], ["Ga", 0.2398, 0.0035, 0.7638], ["O", 0.6631, 0.6171, 0.8164], ["O", 0.6872, 0.8395, 0.6289], ["O", 0.0625, 0.2022, 0.6812], ["Ga", 0.4915, 0.7528, 0.7492], ["O", 0.8421, 0.3403, 0.6683], ["O", 0.5151, 0.837, 0.7848], ["Si", 0.4973, 0.9542, 0.8031], ["O", 0.8456, 0.686, 0.9639], ["O", 0.9666, 0.8266, 0.8298], ["Ga", 0.0796, 0.0254, 0.829], ["O", 0.8601, 0.925, 0.6898], ["O", 0.1926, 0.8315, 0.6295], ["O", 0.1029, 0.2833, 0.8452], ["O", 0.3093, 0.1373, 0.6271], ["Ga", 0.0277, 0.2417, 0.8823], ["O", 0.8288, 0.8567, 0.9232], ["O", 0.1271, 0.8049, 0.7774], ["O", 0.9703, 0.6112, 0.6707], ["O", 0.9786, 0.7322, 0.9119], ["Ga", 0.2511, 0.1282, 0.8919], ["O", 0.6053, 0.8438, 0.7191], ["O", 0.9021, 0.0215, 0.8287], ["Ga", 0.6091, 0.2318, 0.7917], ["O", 0.3498, 0.6095, 0.8562], ["O", 0.5035, 0.0208, 0.6293], ["O", 0.164, 0.3206, 0.965], ["Ga", 0.1917, 0.1837, 0.6514], ["O", 0.032, 0.4856, 0.7736], ["O", 0.6722, 0.8479, 0.9656], ["Si", 0.8371, 0.7055, 0.9296], ["O", 0.2059, 0.6888, 0.9163], ["Ga", 0.7829, 0.8192, 0.8251], ["Ga", 0.6727, 0.171, 0.652], ["Ga", 0.3333, 0.4957, 0.6485], ["O", 0.209, 0.0985, 0.7968], ["O", 0.25, 0.9635, 0.9102], ["Ga", 0.8574, 0.1654, 0.8227], ["O", 0.405, 0.2757, 0.9124], ["O", 0.0825, 0.0314, 0.7417], ["O", 0.6741, 0.3238, 0.9647], ["Ga", 0.6051, 0.3957, 0.9006], ["Si", 0.7473, 0.971, 0.7051], ["O", 0.3153, 0.7386, 0.7366], ["Ga", 0.3609, 0.235, 0.8207], ["Si", 0.9852, 0.4949, 0.8071], ["O", 0.1854, 0.3306, 0.6277], ["O", 0.7603, 0.0391, 0.9205], ["O", 0.1894, 0.5136, 0.6723], ["O", 0.1484, 0.5717, 0.8226], ["O", 0.6873, 0.4587, 0.6724], ["O", 0.5052, 0.1756, 0.6702], ["Ga", 0.8277, 0.9926, 0.6481], ["Ga", 0.6494, 0.3943, 0.7407], ["O", 0.8806, 0.3462, 0.8223], ["O", 0.6812, 0.7988, 0.8603], ["Ga", 0.6724, 0.4766, 0.8401], ["Ga", 0.8139, 0.3095, 0.8833], ["Ga", 0.3088, 0.3286, 0.9416], ["O", 0.3131, 0.6496, 0.6281], ["O", 0.8153, 0.1466, 0.6276], ["Ga", 0.3334, 0.0045, 0.6534], ["O", 0.9937, 0.5131, 0.6267], ["O", 0.2467, 0.1186, 0.8521], ["Ga", 0.9215, 0.5497, 0.7074], ["O", 0.3146, 0.9855, 0.7296], ["O", 0.4115, 0.8903, 0.8327], ["Si", 0.8275, 0.4891, 0.6484], ["O", 0.6902, 0.5731, 0.9176], ["O", 0.6602, 0.2455, 0.9096], ["O", 0.4931, 0.5288, 0.6276], ["O", 0.4316, 0.0474, 0.7857], ["Ga", 0.9312, 0.029, 0.7624], ["O", 0.0144, 0.4907, 0.9625], ["O", 0.5514, 0.2848, 0.8271], ["O", 0.8102, 0.1347, 0.9663], ["Ga", 0.7151, 0.8923, 0.8951], ["Ga", 0.0581, 0.0402, 0.7014], ["Si", 0.1418, 0.7801, 0.9021], ["Ga", 0.0146, 0.3485, 0.6817], ["Ga", 0.239, 0.4544, 0.8322], ["O", 0.9975, 0.3782, 0.902], ["Ga", 0.5197, 0.5167, 0.7871], ["O", 0.3765, 0.3478, 0.6695], ["O", 0.3203, 0.1646, 0.9644], ["O", 0.5362, 0.7348, 0.9072], ["Si", 0.5191, 0.3341, 0.6803], ["Si", 0.2678, 0.8352, 0.7135], ["O", 0.8221, 0.6203, 0.6281], ["Ga", 0.9457, 0.7504, 0.7918], ["O", 0.8326, 0.1613, 0.8666], ["O", 0.6596, 0.0942, 0.8101], ["O", 0.9663, 0.0092, 0.9655], ["O", 0.8448, 0.0849, 0.7316], ["Ga", 0.131, 0.5051, 0.9317], ["O", 0.0029, 0.0298, 0.6295], ["O", 0.7179, 0.2706, 0.7581], ["O", 0.1724, 0.8454, 0.9653], ["Ga", 0.1598, 0.6577, 0.6509], ["O", 0.4792, 0.497, 0.9629], ["O", 0.8199, 0.5593, 0.7373], ["Si", 0.8178, 0.9803, 0.9487]]}, "definitions": "The barrier for holes is the channel's valence edge less the insulator's, and that for electrons is the insulator's conduction edge less the channel's. By our own rule, the glass's valence edge passes over one filled level for every 20 anions, which in oxides usually puts it 0.2 to 0.7 eV under the highest, and with nitrogen can put it further. Its conduction edge passes over up to as many empty levels that are spread over fewer than ten atoms.", "run_times": ["r²SCAN and HSE06 on the channel's crystal (8 atoms): 8 s on 16 vCPUs (Intel Xeon).", "melt, quench and vibrations of the glass with PET-MAD, 6 runs (117 atoms): 2,373 to 4,207 s each on 4 vCPUs (AMD EPYC).", "r²SCAN relaxation of the glass in the DFT code, 6 runs (117 atoms): 227 to 546 s each on 16 vCPUs (AMD EPYC, Intel Xeon).", "levels of the glass in the DFT code, once with HSE06 and twice with dielectric-dependent PBE0, 6 runs (117 atoms): 322 to 567 s each on 16 vCPUs (AMD EPYC).", "melt and quench of the insulator on the channel with PET-MAD, 10 runs (297 atoms): 1,371 to 3,341 s each on 16 vCPUs (AMD EPYC).", "r²SCAN relaxation of the stack in the DFT code, 10 runs (393 atoms): 191 to 1,178 s each on 16 vCPUs (AMD EPYC, Intel Xeon)."]}